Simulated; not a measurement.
{"formula": "Ba3BiRuIrO9", "space_group": "Cc", "property": "altermagnetism and spin splitting", "method": {"name": "r²SCAN", "program": "dft", "known_error": "Its classing of a given order agreed with a second analysis for all 137 antiferromagnets in our tests, so it is as sure as the calculated order and structure."}, "notes": ["In the calculated order, spins are opposed in half of the Ru–Ru pairs at 5.94 Å and in all at 5.96 Å. The real crystal's pattern can be another.", "The values leave out spin–orbit coupling.", "The remaining notes are on the crystal's structure and ground state.", "The magnetic orders were compared without spin–orbit coupling, which is strong on Ru, and can change which is lowest.", "r²SCAN can choose the wrong magnetic order, or give one to a crystal that really has none."], "caution": "The crystal's structure or ground state is in some doubt; see the notes after the results.", "values": {"is_altermagnet": false, "largest_spin_moment_within_a_sphere_μB": 1.16, "best_other_order_less_best_altermagnet_meV_per_magnetic_atom": -14}, "structure": {"cell": {"a": 5.957, "b": 10.276, "c": 14.764, "beta": 91.84}, "sites": [["Ba", "4a", 0, 0.0054, 0], ["Ba", "4a", 0.0025, 0.3323, 0.3447], ["Ba", "4a", 0.4892, 0.1651, 0.1525], ["Bi", "4a", 0.4943, 0.4992, 0.2481], ["Ru", "4a", 0.0117, 0.3349, 0.9165], ["Ir", "4a", 0.4823, 0.1657, 0.5851], ["O", "4a", 0.0329, 0.1764, 0.8482], ["O", "4a", 0.1915, 0.4062, 0.1798], ["O", "4a", 0.2254, 0.0921, 0.6513], ["O", "4a", 0.2325, 0.2607, 0.0105], ["O", "4a", 0.2635, 0.2401, 0.4894], ["O", "4a", 0.2613, 0.4087, 0.8544], ["O", "4a", 0.3032, 0.0908, 0.3295], ["O", "4a", 0.4608, 0.3273, 0.6594], ["O", "4a", 0.4993, 0.0081, 0.4999]], "relaxed_in": "r²SCAN", "starting_structure": "a calculated one from the Materials Project"}, "ground_state": {"method": "r²SCAN", "program": "dft", "energy_above_hull_meV_per_atom": 11, "magnetic_order": "antiferromagnetic"}, "notes_on_the_results": {"notes": ["It isn't an altermagnet, since a translation takes one spin's atoms to the other's, which makes the two spins' bands the same at every k-point. Of the orders that were searched, the best altermagnet lies 14 meV per Ru higher. That compares the best order of each sort on the structure and k-points of the search's rougher runs, and so leaves out what each gains by relaxing.", "The remaining notes are on the crystal's structure and ground state.", "The ground state's band edges weren't searched for again with spin–orbit coupling, so its gap with that may be too wide.", "Without a U, the gap in r²SCAN of a compound with moments on an open d shell can be several times too narrow."]}}